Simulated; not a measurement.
{"material": "amorphous SiO₂/largely crystalline HfO₂ with an oxide layer of 75% U and 25% Yb", "family": "dipole layers between amorphous silica and largely crystalline hafnia", "design": {"dopant": "U", "codopant": "Yb", "share": 25}, "added_cations_1e14_per_cm2": {"U": 5.44, "Yb": 1.81}, "method": "Learned potentials made this structure. NEP89 quenched the two films, and PET-MAD relaxed them, and then, with every mass set to 25 u, melted the middle of the stack at 5000 K, held it at 3200 K for 4.5 ps, cooled it to 1400 K in 9 ps and then to 100 K, and relaxed it. r²SCAN in VASP at 420 eV (PAW, Γ point, dipole correction) then relaxed it for up to 12 steps, towards 0.12 eV/Å. Atoms tagged 0 stayed where the potentials put them, and those tagged 2 moved as one body. A threshold shift is the vacuum step of a blank, which is the same stack with a layer of HfO₂, less this stack's. The learned potential is poor for open 4f shells, so it melted Lu in place of Yb, and only the DFT relaxation tells the two apart. There Yb is trivalent, with its 4f electrons held in the core, so their levels are left out of the gap. Our DFT code has no PAW file of Eu, Gd or Yb with 4f in the core, so VASP calculated these cells. The undoped ones are our DFT code's.", "check_against_measurements": "This method missed its check: for six elements, differences between mean shifts were 0.32 V off, where 0.25 was allowed and predicting no change gives 0.44. That supports a large change's direction, and not its size. The other quantities are unchecked. No measured shift was compared for U. No measured shift was compared for Yb.", "limits": "There is no silicon channel, gate metal or fixed charge, and the layer was put at the interface by hand. The potentials have no explicit long-range electrostatics. PET-MAD's energies favour large dipoles more than r²SCAN's do, so it probably exaggerates differences between layers. The slab's free faces can set its gap. The melt's height is fixed by an assumed volume for each oxide, which the added thickness mostly repeats.", "note": "This is one small glass. Its step scatters from glass to glass by 0.6 to 1.2 V, depending on the layer, so only the mean of many is a prediction. A state's shares are of its weight inside VASP's PAW spheres, and another division would give other shares.", "zero_of_the_shifts": "The blank only adds HfO₂ to HfO₂, which should shift nothing, yet its vacuum step lies 0.26 ± 0.05 V from that of the stack with no layer, for an unknown cause. So the zero of these shifts is unsure by about that much, and those from the blank were mostly more negative than the measured ones. This layer's mean shift is negative from the blank and positive from the stack with no layer, so the calculation doesn't show which way it moves a threshold.", "threshold_shift_of_all_cells_V": {"mean": -0.079, "standard_error": 0.065, "cells": 127, "mean_from_the_stack_with_no_layer": 0.186}, "r2SCAN": {"vacuum_step_hafnia_less_silica_eV": -2.068, "slab_gap_eV": 1.435, "highest_filled_state_shares": {"O": 0.64, "Si": 0.0, "Hf": 0.04, "U": 0.32, "Yb": 0.0}, "lowest_empty_state_shares": {"O": 0.05, "Si": 0.0, "Hf": 0.01, "U": 0.94, "Yb": 0.0}, "threshold_shift_V": 1.521, "largest_force_left_eV_per_angstrom": 0.441, "dopants": {"U": {"effective_coordination_number": 4.33, "oxygen_bond_angstrom": 1.996, "share_of_its_oxygens_on_Si": 0.27, "share_of_its_oxygens_on_Hf": 0.38}, "Yb": {"effective_coordination_number": 5.44, "oxygen_bond_angstrom": 2.212, "share_of_its_oxygens_on_Si": 0.17, "share_of_its_oxygens_on_Hf": 0.42}}, "Si_O_Si_bridges": 41, "oxygens_on_one_Si": 15, "O_O_bonds": 0}, "structure_from_the_learned_potentials": {"cell_angstrom": [10.5, 10.5, 30.0], "elements": "O O Si Si O O O O O Si O O O Si Si Si O O Si O Si O O Si O Si O Si O O O O O O O Si Si O Si O Si Si Si O O O Si Si O Si O O O O Si O O Si O O O O O O Si O O O O O Si O Hf O O O O Hf Hf Hf O O O O O Hf O Hf O Hf O O O O Hf Hf O O Hf O O O Hf Hf Hf O O O O Hf O O Hf O O Hf Hf O O O O O O O O Hf O Hf O O O O Hf O O O Hf Hf O Hf O O Hf O O O O O U O O O O O O O U O U O O O Yb O O O O U Yb O O U U", "tags": "01011100010100111110101100111011011000000010000101000001101110110101001122121222111121212111222212121112122211222112112212211112111212212221121211111111111111111111111111111", "positions_angstrom": [[4.548, 9.423, 6.182], [9.858, 3.484, 9.245], [1.286, 8.733, 8.791], [0.567, 2.483, 9.686], [2.17, 0.464, 12.452], [3.692, 0.553, 10.482], [8.358, 1.677, 8.353], [8.595, 7.397, 7.646], [8.01, 4.345, 7.458], [4.553, 6.103, 10.136], [7.079, 8.586, 5.693], [0.244, 1.366, 10.806], [4.397, 6.359, 8.569], [4.321, 5.8, 7.073], [5.062, 7.986, 12.353], [3.768, 0.267, 12.117], [8.865, 8.611, 10.007], [5.86, 5.175, 10.373], [5.322, 5.31, 13.972], [0.946, 1.65, 8.335], [9.345, 7.348, 9.118], [2.76, 8.645, 8.104], [5.938, 1.245, 9.558], [5.725, 3.833, 11.269], [8.089, 6.135, 5.467], [7.242, 4.876, 6.113], [6.61, 8.352, 12.559], [4.398, 1.747, 9.656], [4.042, 9.204, 12.515], [6.336, 0.711, 5.211], [4.866, 7.508, 10.835], [3.214, 5.518, 10.805], [6.229, 2.314, 7.25], [4.712, 6.809, 13.481], [3.85, 0.406, 21.02], [0.662, 1.818, 6.724], [0.393, 9.435, 6.117], [3.767, 2.085, 8.184], [6.037, 2.273, 5.652], [2.039, 2.406, 6.148], [8.977, 3.139, 7.922], [6.831, 1.205, 8.251], [0.981, 0.05, 11.407], [0.237, 0.528, 5.818], [6.647, 10.227, 7.63], [4.456, 2.57, 5.512], [3.451, 2.866, 6.767], [9.635, 5.841, 11.563], [1.895, 8.942, 5.675], [2.005, 4.612, 11.377], [9.952, 2.892, 6.639], [6.951, 3.549, 5.141], [3.434, 4.455, 7.049], [9.718, 8.455, 5.524], [8.378, 7.651, 6.059], [4.461, 3.064, 10.574], [1.726, 3.428, 10.287], [3.227, 8.516, 6.53], [9.312, 7.271, 12.376], [6.835, 5.418, 14.523], [10.422, 9.81, 12.361], [3.613, 6.975, 6.202], [6.765, 5.789, 19.465], [7.029, 2.974, 11.45], [6.135, 9.835, 6.132], [9.005, 6.043, 10.064], [0.512, 7.299, 8.968], [9.025, 4.756, 12.588], [0.296, 9.447, 7.73], [5.799, 5.492, 6.507], [7.847, 7.009, 20.064], [1.388, 9.534, 10.194], [1.374, 0.254, 23.329], [5.208, 9.008, 22.85], [8.346, 9.844, 17.258], [0.005, 0.258, 24.802], [6.474, 7.418, 21.13], [9.21, 2.004, 24.43], [1.373, 7.254, 23.328], [9.21, 9.002, 24.432], [8.558, 4.342, 16.934], [4.216, 4.87, 15.084], [10.369, 0.863, 15.688], [5.218, 4.272, 12.761], [5.254, 7.257, 24.808], [7.544, 0.05, 19.019], [8.065, 0.254, 24.858], [2.322, 7.234, 19.487], [2.485, 2.004, 23.046], [10.034, 8.92, 20.737], [5.788, 9.649, 19.002], [2.29, 4.034, 12.862], [0.006, 7.257, 24.803], [8.065, 3.755, 24.857], [3.958, 9.003, 24.433], [6.622, 7.254, 23.334], [8.247, 8.569, 19.549], [10.458, 5.51, 22.845], [2.254, 3.834, 18.964], [7.733, 2.005, 23.046], [1.924, 6.141, 14.987], [9.135, 0.344, 20.356], [5.179, 5.664, 20.737], [1.373, 3.754, 23.329], [4.884, 9.134, 20.672], [8.065, 7.253, 24.859], [5.254, 0.256, 24.807], [7.734, 5.505, 23.045], [8.09, 2.779, 14.471], [5.262, 1.888, 20.761], [7.736, 9.004, 23.046], [5.254, 3.756, 24.809], [3.957, 5.504, 24.434], [4.866, 1.142, 12.86], [3.94, 7.292, 20.847], [3.958, 2.003, 24.435], [2.245, 3.951, 14.831], [2.558, 7.026, 17.549], [10.459, 9.009, 22.846], [5.207, 5.509, 22.851], [1.07, 7.176, 21.216], [0.005, 3.756, 24.801], [2.813, 3.755, 24.857], [4.898, 7.794, 16.295], [6.413, 0.22, 21.249], [10.324, 2.009, 20.71], [5.995, 3.778, 21.178], [6.623, 0.253, 23.335], [9.111, 3.63, 20.187], [1.071, 3.741, 21.195], [2.791, 0.579, 17.434], [2.813, 0.254, 24.857], [1.85, 0.314, 15.707], [10.458, 2.009, 22.844], [2.487, 9.005, 23.042], [3.776, 2.262, 19.276], [9.21, 5.504, 24.431], [6.622, 3.755, 23.334], [5.207, 2.01, 22.85], [10.291, 5.47, 20.686], [1.071, 5.454, 19.147], [2.812, 7.254, 24.856], [2.5, 0.506, 19.497], [2.485, 5.505, 23.044], [6.647, 1.918, 19.346], [2.638, 9.169, 15.113], [0.718, 5.597, 11.444], [6.411, 1.258, 16.169], [8.86, 4.709, 14.721], [0.329, 8.754, 16.513], [3.641, 5.109, 19.635], [8.061, 10.493, 14.155], [5.921, 3.686, 17.571], [8.528, 1.842, 17.849], [3.109, 9.116, 19.447], [2.692, 3.723, 17.072], [9.434, 7.821, 17.188], [0.233, 3.89, 14.975], [3.342, 7.196, 15.659], [8.984, 7.085, 21.323], [9.518, 6.427, 15.318], [2.868, 1.97, 15.148], [4.318, 2.211, 16.911], [1.074, 0.217, 21.092], [7.785, 7.193, 17.163], [1.076, 2.058, 19.164], [7.77, 0.205, 11.53], [8.51, 9.085, 12.092], [6.888, 1.573, 12.938], [0.489, 8.445, 19.111], [9.079, 6.191, 19.142], [7.583, 3.753, 18.52], [8.359, 1.017, 15.882]]}, "structure_after_r2SCAN": {"cell_angstrom": [10.5, 10.5, 30.0], "elements": "O O Si Si O O O O O Si O O O Si Si Si O O Si O Si O O Si O Si O Si O O O O O O O Si Si O Si O Si Si Si O O O Si Si O Si O O O O Si O O Si O O O O O O Si O O O O O Si O Hf O O O O Hf Hf Hf O O O O O Hf O Hf O Hf O O O O Hf Hf O O Hf O O O Hf Hf Hf O O O O Hf O O Hf O O Hf Hf O O O O O O O O Hf O Hf O O O O Hf O O O Hf Hf O Hf O O Hf O O O O O U O O O O O O O U O U O O O Yb O O O O U Yb O O U U", "tags": "01011100010100111110101100111011011000000010000101000001101110110101001122121222111121212111222212121112122211222112112212211112111212212221121211111111111111111111111111111", "positions_angstrom": [[4.548, 9.423, 6.182], [9.857, 3.5, 9.239], [1.286, 8.733, 8.791], [0.618, 2.556, 9.638], [2.182, 0.472, 12.524], [3.624, 0.721, 10.526], [8.358, 1.677, 8.353], [8.595, 7.397, 7.646], [8.01, 4.345, 7.458], [4.523, 6.259, 10.136], [7.079, 8.586, 5.693], [0.394, 1.484, 10.825], [4.397, 6.359, 8.569], [4.321, 5.8, 7.073], [5.089, 8.087, 12.245], [3.786, 0.374, 12.133], [8.931, 8.67, 9.995], [5.874, 5.447, 10.505], [5.242, 5.339, 13.849], [0.946, 1.65, 8.335], [9.348, 7.37, 9.097], [2.76, 8.645, 8.104], [5.917, 1.221, 9.563], [5.774, 3.984, 11.177], [8.089, 6.135, 5.467], [7.242, 4.876, 6.113], [6.665, 8.352, 12.39], [4.412, 1.831, 9.641], [4.143, 9.336, 12.571], [6.336, 0.711, 5.211], [4.722, 7.738, 10.724], [3.208, 5.642, 10.819], [6.229, 2.314, 7.25], [4.739, 6.846, 13.286], [3.159, 0.211, 20.471], [0.662, 1.818, 6.724], [0.393, 9.435, 6.117], [3.767, 2.085, 8.184], [6.037, 2.273, 5.652], [2.039, 2.406, 6.148], [8.977, 3.139, 7.922], [6.831, 1.205, 8.251], [1.019, 0.11, 11.395], [0.237, 0.528, 5.818], [6.647, 10.227, 7.63], [4.456, 2.57, 5.512], [3.451, 2.866, 6.767], [9.632, 5.925, 11.536], [1.895, 8.942, 5.675], [2.003, 4.672, 11.264], [9.952, 2.892, 6.639], [6.951, 3.549, 5.141], [3.434, 4.455, 7.049], [9.718, 8.455, 5.524], [8.378, 7.651, 6.059], [4.549, 3.242, 10.395], [1.793, 3.556, 10.094], [3.227, 8.516, 6.53], [9.441, 7.373, 12.351], [6.738, 5.384, 14.457], [10.407, 10.006, 12.404], [3.613, 6.975, 6.202], [5.972, 5.677, 18.896], [7.091, 3.128, 11.239], [6.135, 9.835, 6.132], [8.957, 6.106, 10.061], [0.512, 7.299, 8.968], [8.941, 4.884, 12.544], [0.296, 9.447, 7.73], [5.799, 5.492, 6.507], [7.112, 6.799, 19.52], [1.381, 9.545, 10.212], [0.664, 0.079, 22.743], [4.498, 8.833, 22.264], [7.756, 9.942, 16.966], [-0.705, 0.083, 24.216], [5.776, 7.245, 20.61], [8.5, 1.828, 23.843], [0.663, 7.079, 22.742], [8.5, 8.827, 23.846], [8.147, 3.67, 16.578], [4.043, 5.026, 14.901], [10.124, 1.082, 15.573], [5.232, 4.228, 12.699], [4.544, 7.082, 24.222], [6.791, -0.119, 18.742], [7.355, 0.078, 24.272], [1.576, 7.138, 18.86], [1.775, 1.829, 22.459], [9.338, 8.674, 20.222], [5.143, 9.295, 18.529], [2.255, 3.988, 12.693], [-0.704, 7.082, 24.216], [7.355, 3.579, 24.27], [3.248, 8.827, 23.847], [5.912, 7.079, 22.748], [7.585, 8.323, 18.975], [9.748, 5.335, 22.259], [1.512, 3.635, 18.525], [7.023, 1.829, 22.46], [1.718, 6.162, 14.566], [8.378, -0.011, 20.102], [4.45, 5.467, 20.209], [0.663, 3.579, 22.742], [4.123, 8.916, 20.112], [7.355, 7.078, 24.273], [4.544, 0.081, 24.221], [7.024, 5.33, 22.459], [8.081, 2.723, 14.126], [4.5, 1.732, 20.194], [7.026, 8.828, 22.46], [4.544, 3.581, 24.222], [3.247, 5.328, 23.848], [4.894, 1.287, 12.784], [3.215, 7.062, 20.154], [3.248, 1.828, 23.849], [2.131, 4.037, 14.646], [2.41, 6.784, 17.158], [9.749, 8.833, 22.26], [4.497, 5.334, 22.265], [0.362, 7.041, 20.658], [-0.705, 3.58, 24.214], [2.103, 3.58, 24.27], [4.459, 8.281, 15.821], [5.72, 0.112, 20.656], [9.494, 1.744, 20.034], [5.462, 3.564, 20.521], [5.913, 0.078, 22.749], [8.329, 3.544, 19.964], [0.326, 3.55, 20.58], [2.302, 0.49, 16.931], [2.103, 0.078, 24.271], [1.536, 0.435, 15.124], [9.748, 1.834, 22.257], [1.777, 8.829, 22.456], [2.986, 2.088, 18.849], [8.5, 5.329, 23.844], [5.912, 3.579, 22.748], [4.497, 1.834, 22.264], [9.628, 5.294, 20.155], [0.428, 5.339, 18.599], [2.102, 7.079, 24.269], [1.788, 0.369, 18.955], [1.775, 5.329, 22.458], [5.58, 1.598, 18.514], [2.09, 9.144, 14.731], [0.691, 5.608, 11.374], [6.305, 1.45, 15.834], [8.715, 4.603, 14.62], [-0.423, 8.901, 15.929], [2.922, 4.556, 19.523], [7.972, 10.537, 13.997], [5.475, 3.75, 17.209], [8.077, 1.702, 18.237], [2.36, 8.988, 18.91], [2.369, 3.668, 16.757], [8.736, 7.934, 16.7], [0.115, 3.891, 14.811], [3.053, 7.335, 15.224], [8.296, 6.888, 20.749], [9.355, 6.303, 15.327], [2.725, 2.02, 14.837], [3.916, 2.112, 16.744], [0.358, 0.068, 20.497], [7.107, 7.19, 16.609], [0.345, 1.872, 18.576], [7.827, 0.232, 11.316], [8.557, 9.15, 12.034], [6.912, 1.637, 12.644], [-0.24, 8.237, 18.504], [8.266, 5.768, 18.654], [6.989, 3.634, 18.314], [8.175, 1.174, 15.744]]}, "run_times": ["melt and quench of 2 cells with the learned potential PET-MAD, 64 runs (173 atoms): 2,969 to 5,810 s each on 4 vCPUs (AMD EPYC, Intel Xeon).", "r²SCAN relaxation in VASP, 127 runs (173 atoms): 1,730 to 6,597 s each on 16 vCPUs (AMD EPYC, Intel Xeon).", "HSE06 single point in VASP, 4 runs (173 atoms): 1,782 to 3,195 s each on 16 vCPUs (AMD EPYC, Intel Xeon).", "r²SCAN relaxation in VASP, with no result as it passed its time limit: 24,004 s on 16 vCPUs (Intel Xeon)."]}